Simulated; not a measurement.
{"formula": "Na2CaUSe4", "space_group": "P2/m", "property": "effective masses", "method": {"name": "r²SCAN+rVV10 without spin–orbit coupling or phonons, as the bare bands' conductivity masses, averaged over each edge's carriers at 300 K", "program": "The DFT code and BoltzTraP2 26.3.1"}, "notes": ["A carrier's mass is the harmonic mean over directions.", "The distance to the next band is the least at one k-point, among the states within 0.1 eV of the edge.", "The moments are held in their order, which a real crystal may have lost at 300 K. Another order, even of nearly the same energy, can halve or double a heavy mass.", "Values are capped at 50 mₑ. A heavier mass is only rough, and the interpolation's noise can make it far too light.", "In reality an actinide's 5f bands are much changed by spin–orbit coupling and by correlation, which are left out, so the figures for any edge that is made of them are only a rough guide.", "The remaining notes are on the crystal's structure and ground state.", "A partly filled 5f shell has several states in r²SCAN, and a calculation can end in one that is up to 0.1 eV per atom above the lowest, with another gap and another ranking of the magnetic orders.", "The ground state's moments on uranium are the spins alone, without the orbital moments that spin–orbit coupling brings. The real moments on uranium, and their order, may be quite different, or they may vanish.", "r²SCAN puts the filled 5f levels of uranium too high and the empty ones too low, so the real gap may be much wider than r²SCAN's.", "r²SCAN+rVV10 can choose the wrong magnetic order, or give one to a crystal that really has none."], "caution": "Some of these results are doubtful; see the notes after them.", "values": {"electron_mass_mₑ": 3.0, "electron_masses_by_direction_mₑ": {"along a": 1.9, "along b": 2.1, "normal to the ab plane": "over 50"}, "electron_density_of_states_mass_mₑ": 3.1, "effective_density_of_conduction_states_at_300_K_per_cm3": 1.4e+20, "distance_to_the_next_conduction_band_of_its_spin_eV": 0.23, "hole_mass_mₑ": 2.0, "hole_masses_by_direction_mₑ": {"along b": 0.74, "along a": 7.5, "normal to the ab plane": "over 50"}, "hole_density_of_states_mass_mₑ": 3.3, "effective_density_of_valence_states_at_300_K_per_cm3": 1.5e+20, "distance_to_the_next_valence_band_of_its_spin_eV": 0.36}, "structure": {"cell": {"a": 7.202, "b": 4.208, "c": 7.219, "beta": 109.15}, "sites": [["Na", "1a", 0, 0, 0], ["Na", "1e", 0.5, 0.5, 0], ["Ca", "1f", 0, 0.5, 0.5], ["U", "1g", 0.5, 0, 0.5], ["Se", "2m", 0.2575, 0, 0.7328], ["Se", "2n", 0.2621, 0.5, 0.2646]], "relaxed_in": "r²SCAN+rVV10", "starting_structure": "a calculated one from the Alexandria database"}, "ground_state": {"method": "r²SCAN+rVV10", "program": "dft", "energy_above_hull_meV_per_atom": 11, "magnetic_order": "antiferromagnetic", "kind_of_order_is_decided_in_this_method": false}, "notes_on_the_results": {"notes": ["Electrons: 1.90 mₑ along a, 2.13 along b and 460 normal to the ab plane, with a harmonic mean of 3.01. Their density-of-states mass, with all bands and valleys, is 3.14 mₑ. At the edge's own wavevector, the next band of its spin lies 0.29 eV higher. Among the states within 0.1 eV of the edge, that vertical distance falls to about 0.23 eV.", "Holes: 0.74 mₑ along b, 7.51 along a and 45000 normal to the ab plane, with a harmonic mean of 2.01. Their density-of-states mass, with all bands and valleys, is 3.29 mₑ. At the edge's own wavevector, the next band of its spin lies 0.45 eV lower. Among the states within 0.1 eV of the edge, that vertical distance falls to about 0.36 eV.", "The gap of these bands, 0.50 eV, is well under HSE06's, 2.24, so their edges may be other states than the real ones, or have other shapes.", "The magnetic cell is twice as large as the crystal's primitive cell. That folds the bands, so the next band can be the same one, brought from another wavevector.", "The remaining notes are on the crystal's structure and ground state.", "The magnetic order is undecided, since the lowest states are too close to rank with confidence."], "on_the_method": {"known_error": "We have no test on magnets or on bands as narrow as its electrons', whose masses depend strongly on the functional, and whose real carriers often hop as small polarons."}}, "run_times": {"this_property": ["r²SCAN+rVV10 single point with band energies, 6 runs (16 atoms, 100 k-points, spin-polarised): from 35 s (bands at 1 k-point) to 2.2 min (bands at 320 k-points) on 16 vCPUs (Intel Xeon), summing to 9.3 min.", "BoltzTraP2, band interpolation and Boltzmann transport (16 atoms, 10 bands, 494 irreducible k-points): 4 s on 4 vCPUs (AMD EPYC).", "Together these used 2.5 vCPU-hours."]}}